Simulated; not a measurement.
{"formula": "SrSiS3", "space_group": "C2/m", "property": "electric field gradients and quadrupole couplings", "method": {"name": "r²SCAN", "program": "dft", "known_error": "In our tests on 74 crystals, 83 quadrupole couplings of various elements lay typically 10% from the measured ones, and within 25% four times in five, though small ones can be far off."}, "notes": ["The gradients are for atoms at rest. Vzz is the tensor's principal value of largest size. A coupling is the size of eQVzz/h, for the isotope's tabulated quadrupole moment Q (Stone, IAEA, INDC(NDS)-0833, 2021). A site's number counts its element's sites in the structure's order.", "The remaining notes are on the crystal's structure and ground state.", "The gap in r²SCAN is typically 20 to 30% too narrow, by our tests."], "caution": "Some of these results are doubtful; see the notes after them.", "structure": {"cell": {"a": 11.305, "b": 8.831, "c": 4.744, "beta": 93.04}, "sites": [["Sr", "4i", 0.203, 0, 0.7487], ["Si", "4g", 0, 0.3315, 0], ["S", "4i", 0.4011, 0, 0.2268], ["S", "8j", 0.1263, 0.2081, 0.2345]], "relaxed_in": "r²SCAN", "starting_structure": "a calculated one from the Alexandria database"}, "values": {"sites": {"Sr": {"Vzz_1e21_V_per_m2": 4.04, "asymmetry": 0.07, "isotope": "87Sr", "quadrupole_coupling_size_MHz": 29.8, "highest_NQR_line_MHz": 4.97}, "Si": {"Vzz_1e21_V_per_m2": -2.84, "asymmetry": 0.95}, "S1": {"Vzz_1e21_V_per_m2": -11.7, "asymmetry": 0.61, "Vzz_axis": "at 85° to its shortest bond (to Si)", "isotope": "33S", "quadrupole_coupling_size_MHz": 19.7, "highest_NQR_line_MHz": 10.4}, "S2": {"Vzz_1e21_V_per_m2": 10.8, "asymmetry": 0.17, "Vzz_axis": "towards a neighbouring Si", "isotope": "33S", "quadrupole_coupling_size_MHz": 18.1, "highest_NQR_line_MHz": 9.08}}}, "ground_state": {"method": "r²SCAN", "program": "dft", "energy_above_hull_meV_per_atom": 41, "magnetic_order": "none"}, "notes_on_the_results": {"notes": ["By Löwdin's projections, S1's p orbital along the axis of Vzz holds 1.74 electrons, and the two across it 1.42 each on average; S2's p orbital along the axis of Vzz holds 1.36 electrons, and the two across it 1.70 each on average. These counts move charge from anions to cations, so they compare only between sites with like neighbours, and to about 0.03 electron. In our tests such counts followed large changes of a gradient, but not always those of about 10%.", "Where the asymmetry is near 1, Vzz's sign and axis say little."]}, "run_times": {"this_property": ["r²SCAN single point with electric field gradients (10 atoms, 192 k-points): 11 s on 4 vCPUs (AMD EPYC).", "r²SCAN single point (10 atoms, 192 k-points): 16 s on 4 vCPUs (AMD EPYC).", "Together these used 1.8 vCPU-minutes."]}}